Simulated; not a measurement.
{"formula": "Ge2TeSe", "space_group": "Pmc2_1", "property": "relaxed structure and formation energy", "method": {"name": "r²SCAN+rVV10", "program": "dft", "known_error": "On compounds with a large volume per atom in our tests, it missed measured formation enthalpies by 0.06 eV per atom and volumes by 1.7% on average. Its competing phases and elements may have used any of our builds. Put on one zero, their energies agreed within 0.13 meV per atom in nine of ten, but about one magnetic run in fifty ended in another state."}, "notes": ["The values with spin–orbit coupling rest on a further run, with no atom moved. All the others leave it out.", "The hull is built from a list of measured and predicted phases of these elements, in the same method. Most of those were relaxed by a learned potential and then loosely by DFT, which in a few left the potential's cell as it was.", "A label such as Ge1 counts that element's sites, in the structure's order.", "The formation energy is relative to diamond Ge, trigonal Te and trigonal Se."], "caution": "Some of these results are doubtful; see the notes after them.", "values": {"formation_energy_eV_per_atom": -0.09, "energy_above_hull_meV_per_atom": 66, "cohesive_energy_eV_per_atom": 3.42, "band_gap_eV": 0.32, "gap_is_direct": false, "least_direct_gap_eV": 0.37, "density_g_per_cm3": 5.76, "volume_Å3_per_atom": 25.36, "magnetic_order": "none", "formation_energy_with_spin_orbit_eV_per_atom": -0.085, "band_gap_with_spin_orbit_eV": 0.23, "least_direct_gap_with_spin_orbit_eV": 0.35, "dimensions_of_bonding": 3, "is_polar": true, "nearest_neighbours_Å": {"Ge–Se": 2.55, "Ge–Te": 2.8}, "neighbours": {"Ge1": "4 Se (2 at 2.66 and 2 at 3.24 Å) and 2 Te at 2.80 and 3.16 Å", "Ge2": "1 Se at 2.55 Å and 4 Te (2 at 2.89 and 2 at 3.01 Å) [GeSeTe₄ square pyramid]", "Te": "6 Ge at 2.80 to 3.16 Å", "Se": "5 Ge (1 at 2.55, 2 at 2.66 and 2 at 3.24 Å)"}, "shortest_distances_of_other_pairs_Å": {"Ge–Ge": 3.84}, "lowest_mixture_of_other_formulas": [{"formula": "GeSe", "space_group": "R-3m", "share_of_atoms": 0.5, "formation_energy_eV_per_atom": -0.242, "structure_is_from": "Alexandria"}, {"formula": "GeTe", "space_group": "R-3m", "share_of_atoms": 0.5, "formation_energy_eV_per_atom": -0.069, "structure_is_from": "Alexandria"}], "energy_above_that_mixture_meV_per_atom": 66}, "structure": {"cell": {"a": 4.072, "b": 4.213, "c": 11.829}, "sites": [["Ge", "2a", 0, 0.0604, 0], ["Ge", "2b", 0.5, 0.4622, 0.2355], ["Te", "2a", 0, 0.0589, 0.7636], ["Se", "2b", 0.5, 0.4644, 0.0196]], "relaxed_in": "r²SCAN+rVV10", "before_relaxation": {"source": "a calculated one from the Alexandria database", "space_group": "Pmc2_1", "cell": {"a": 4.113, "b": 4.247, "c": 12.025}, "sites": [["Ge", "2a", 0, 0.0609, 0], ["Ge", "2b", 0.5, 0.4653, 0.2346], ["Te", "2a", 0, 0.0528, 0.765], ["Se", "2b", 0.5, 0.4717, 0.0184]]}}, "notes_on_the_results": {"notes": ["DFT reaches this structure both by itself and after a learned potential has taken the relaxation's first steps. No distortion of lower symmetry was looked for, except any that an order of spins or orbitals brings, so the crystal may be unstable against one.", "With a gap as narrow as this crystal's, r²SCAN+rVV10 can put the wrong valley lowest, as it does in Ge.", "Through its 2 Te and 4 Se, Ge1 shares edges with 8 Ge, and corners with 10 Ge (Ge–Te/Se–Ge 96 to 171°). Through its 4 Te and 1 Se, Ge2 shares edges with 8 Ge, and corners with 8 Ge (Ge–Te–Ge 96 to 167°).", "The GeSe in the mixture lies 29 meV per atom below a measured form, which is in space group Pnma (COD 1528768).", "Another structure of this formula, one from the Materials Project in space group R-3m, lies 8 meV per atom above the crystal.", "No moments survive from a start with parallel spins.", "The band gap is indirect, from a point near k = (0, 0.46, 0.25) to a point near k = (0.5, 0.02, 0.01). The least direct gap lies at a point near k = (0.5, 0, 0.12). Here k is in the reciprocal axes of the conventional cell.", "Spin–orbit coupling changes the gap by at most a third, and on average narrows the direct gaps by under a third of the least one, so the bands are taken not to be inverted by it.", "In r²SCAN+rVV10, a gap as narrow as this crystal's is often half the real one, or less."]}, "run_times": {"relaxation_and_ground_state": ["The learned potential PET-MAD, first guess at the structure, which DFT may not use (8 atoms): 12 s on 4 vCPUs (AMD EPYC).", "r²SCAN+rVV10 single point, 3 runs (8 atoms): from 10 s (60 k-points) to 21 s (50 k-points, spin-polarised) on 4 vCPUs (Intel Xeon), summing to 50 s.", "r²SCAN+rVV10 relaxation, 4 runs (8 atoms): from 11 s (100 k-points, 6 steps) to 38 s (196 k-points, 12 steps) on 16 vCPUs (AMD EPYC), summing to 78 s.", "r²SCAN+rVV10 relaxation (8 atoms, 50 k-points, 6 steps): 23 s on 4 vCPUs (Intel Xeon).", "r²SCAN+rVV10 single point with band energies (8 atoms, 120 k-points, bands at 145 k-points): 11 s on 16 vCPUs (AMD EPYC).", "r²SCAN+rVV10 single point with band energies, 4 runs (8 atoms, 120 k-points): from 17 s (bands at 17 k-points) to 22 s (bands at 52 k-points) on 4 vCPUs, summing to 76 s.", "r²SCAN+rVV10+SOC single point with band energies, 2 runs (8 atoms, 60 k-points): 12 s (with a search for the band edges over many further k-points) and 13 s (bands at 16 k-points) on 16 vCPUs (AMD EPYC).", "Together these used 41 vCPU-minutes."]}}